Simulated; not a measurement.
{"material": "ScNi on Si(001)", "family": "metallic compounds on silicon and germanium", "design": {"semiconductor": "Si", "face": "(001)", "contact": "ScNi"}, "name": "ScNi on Si(001)", "semiconductor": "Si", "semiconductor_face": "(001)", "contact": "ScNi", "contact_structure": "relaxed from COD 1523178", "contact_space_group": "Pm-3m", "spin": "none, so any magnetic order is left out", "terminating_element": null, "segregated_element": null, "method": "Periodic cells of alternating semiconductor and contact, each with two interfaces and its own orientation of the contact, which takes the strain. The learned potential PET-MAD chose each cell's endings and arrangement. Our DFT code then relaxed all but the semiconductor's middle in r²SCAN (PAW, 480 eV). A barrier joins r²SCAN's Fermi level to the bulk's HSE06 band edges through the electrostatic potential in that middle, with spin–orbit coupling in the valence edge. It and the interface energy are means of the cell's two interfaces. The interface energy is against the bulk semiconductor and the strained contact, whose strain energy is the learned potential's, at the chemical potentials given, and against the pure element for any added atoms. A relaxation has settled once its forces are under 0.12 eV/Å and the next step promises under 0.03 eV, or once they are under 0.35 eV/Å and two steps have gained under 0.03 eV.", "check_against_measurements": {"summary": "This method failed its comparison with measurements on such contacts. Against published barriers of 12 compound contacts on Si and Ge, half of them sputtered nitrides and most with one reading, it was 0.30 eV off (root mean square). The difference between two contacts was 0.36 eV off, which is worse than the 0.26 eV of predicting none, and had the right sign in only 7 of 18 pairs that differ by 0.2 eV or more. Three of the nitrides, including the worst miss, had an amorphous layer at the interface, which the calculation lacks, but it fails without them too. SiGe and interface energies are unchecked. So these values are this method's, and aren't known to be a real contact's.", "properties": {}}, "notes": ["every interface is clean and at 0 K; the search lets the outer 3 to 4 Å of each crystal mix, which for a reactive metal can take up most or all of the contact, as that may be only 11 Å thick", "the search is short and can miss the lowest arrangement, and the barriers have no image lowering or band bending", "the k-mesh is shifted to leave out the zone's centre, so states at a band's very edge aren't sampled; a negative barrier means that the Fermi level lies in the band, and its size is rough", "VASP supplied the band edges' small steps from the k-mesh to the true extrema, and the spin–orbit shift"], "caution": "Some of these results are doubtful; see the notes after them.", "electron_barrier_eV": 0.29, "hole_barrier_eV": 0.83, "hse06_band_gap_eV": 1.12, "interface_energy_J_per_m2": -0.71, "values_are": "means over the cells", "cells_without_a_result": 0, "barrier_standard_error_eV": 0.12, "barrier_standard_error_is": "from the difference between a cell's two interfaces", "chemical_potentials_against_the_elements_eV": {"Si": 0.0, "Sc": -0.49, "Ni": -0.49}, "cells": [{"contact_face": "(110)", "contact_strains_percent": [5.9, -0.2], "area_angstrom2": 88.8, "formula": "Ni43Sc43Si106", "electron_barrier_eV": 0.26, "hole_barrier_eV": 0.86, "interface_energy_J_per_m2": -0.77, "k_mesh": [6, 2, 1], "largest_force_eV_per_angstrom": 0.081, "relaxation_settled": true, "thickest_mixed_layer_angstrom": 3.0, "contact_atoms": 86, "contact_atoms_over_3.6_angstrom_from_the_semiconductors": 34, "structure_from_the_learned_potential": {"lattice_angstrom": [[3.846, 3.846, 0.0], [-11.539, 11.539, 0.0], [0.02, 3.008, 38.55]], "species": ["Ni", "Ni", "Sc", "Ni", "Ni", "Sc", "Sc", "Ni", "Sc", "Sc", "Sc", "Ni", "Si", "Si", "Si", "Si", "Si", "Ni", "Ni", "Ni", "Ni", "Ni", "Ni", "Sc", "Sc", "Sc", "Sc", "Si", "Sc", "Sc", "Si", "Si", "Si", "Si", "Si", "Si", "Si", "Si", "Si", "Si", "Si", "Si", "Si", "Si", "Si", "Si", "Si", "Si", "Si", "Si", "Si", "Si", "Si", "Si", "Si", "Si", "Si", "Si", "Si", "Si", "Si", "Si", "Si", "Si", "Si", "Si", "Si", "Si", "Si", "Si", "Si", "Si", "Si", "Si", "Si", "Si", "Si", "Si", "Si", "Si", "Si", "Si", "Si", "Si", "Si", "Si", "Si", "Si", "Si", "Si", "Si", "Si", "Si", "Si", "Si", "Si", "Si", "Si", "Si", "Si", "Si", "Si", "Si", "Si", "Si", "Si", "Si", "Si", "Si", "Si", "Si", "Si", "Si", "Si", "Si", "Si", "Si", "Si", "Si", "Si", "Si", "Si", "Si", "Si", "Si", "Sc", "Ni", "Sc", "Sc", "Ni", "Sc", "Si", "Ni", "Sc", "Si", "Si", "Ni", "Sc", "Sc", "Ni", "Si", "Ni", "Ni", "Si", "Sc", "Sc", "Sc", "Ni", "Ni", "Ni", "Ni", "Sc", "Sc", "Sc", "Ni", "Ni", "Ni", "Ni", "Ni", "Ni", "Ni", "Ni", "Sc", "Sc", "Sc", "Sc", "Sc", "Sc", "Ni", "Ni", "Ni", "Ni", "Ni", "Ni", "Sc", "Sc", "Sc", "Sc", "Sc", "Sc", "Ni", "Ni", "Ni", "Ni", "Ni", "Ni", "Sc", "Sc", "Sc", "Sc", "Sc", "Sc"], "cartesian_positions_angstrom": [[-5.904, 14.022, -15.387], [-7.186, 10.027, -15.036], [0.631, 4.804, -15.003], [1.772, 2.471, -15.415], [-1.271, 2.796, -15.022], [-2.394, 5.681, -14.623], [0.133, 0.564, -14.557], [-0.976, 7.88, -14.527], [-4.756, 11.652, -14.578], [-5.75, 6.338, -14.406], [-7.992, 12.284, -14.329], [-3.65, 8.047, -14.312], [-5.677, 9.132, -13.668], [-3.087, 3.23, -13.428], [-0.457, 3.253, -12.963], [-5.916, 13.947, -13.176], [-9.599, 14.346, -13.233], [-1.762, 1.374, -12.782], [-3.726, 5.398, -12.507], [-7.601, 9.865, -12.532], [-3.867, 9.841, -12.515], [-0.403, 5.44, -12.343], [-7.8, 14.77, -11.934], [-2.015, 7.734, -11.905], [-5.82, 7.688, -11.353], [-5.676, 11.655, -11.368], [-9.269, 11.938, -11.187], [-0.338, 1.518, -10.98], [-2.156, 3.823, -10.862], [1.296, 3.651, -10.683], [-7.488, 13.601, -10.088], [-3.933, 5.878, -10.322], [-3.826, 9.559, -10.333], [-7.587, 9.718, -10.324], [-0.276, 5.865, -10.141], [-9.444, 13.393, -8.776], [-2.008, 1.884, -8.932], [-9.408, 9.641, -8.814], [-5.711, 9.623, -8.888], [-1.963, 9.632, -8.889], [-2.132, 5.826, -8.77], [1.917, 3.831, -7.512], [-9.554, 11.523, -7.417], [-5.71, 11.535, -7.492], [-1.964, 3.821, -7.513], [-5.775, 7.701, -7.498], [-1.971, 7.743, -7.447], [-7.67, 7.693, -6.118], [-7.626, 11.543, -6.107], [-3.871, 3.833, -6.125], [-3.878, 7.706, -6.109], [-11.53, 11.541, -6.135], [-0.018, 3.843, -6.148], [-7.693, 9.616, -4.76], [-7.693, 13.462, -4.76], [-3.846, 5.77, -4.76], [-3.846, 9.616, -4.76], [0.0, 1.923, -4.76], [0.0, 5.77, -4.76], [-5.77, 5.77, -3.4], [-5.77, 9.616, -3.4], [-1.923, 1.923, -3.4], [-1.923, 5.77, -3.4], [-9.616, 9.616, -3.4], [-9.616, 13.462, -3.4], [-5.77, 7.693, -2.04], [-5.77, 11.539, -2.04], [-1.923, 3.846, -2.04], [-1.923, 7.693, -2.04], [-9.616, 11.539, -2.04], [1.923, 3.846, -2.04], [-3.846, 3.846, -0.68], [-3.846, 7.693, -0.68], [-11.539, 11.539, -0.68], [0.0, 3.846, -0.68], [-7.693, 7.693, -0.68], [-7.693, 11.539, -0.68], [-3.846, 5.77, 0.68], [-3.846, 9.616, 0.68], [0.0, 1.923, 0.68], [0.0, 5.77, 0.68], [-7.693, 9.616, 0.68], [-7.693, 13.462, 0.68], [-1.923, 1.923, 2.04], [-1.923, 5.77, 2.04], [-9.616, 9.616, 2.04], [-9.616, 13.462, 2.04], [-5.77, 5.77, 2.04], [-5.77, 9.616, 2.04], [-1.923, 3.846, 3.4], [-1.923, 7.693, 3.4], [-9.616, 11.539, 3.4], [1.923, 3.846, 3.4], [-5.77, 7.693, 3.4], [-5.77, 11.539, 3.4], [-11.539, 11.539, 4.76], [0.0, 3.846, 4.76], [-7.693, 7.693, 4.76], [-7.693, 11.539, 4.76], [-3.846, 3.846, 4.76], [-3.846, 7.693, 4.76], [0.035, 1.941, 6.157], [0.01, 5.777, 6.084], [-7.692, 9.598, 6.136], [-7.657, 13.469, 6.127], [-3.92, 5.779, 6.108], [-3.873, 9.588, 6.134], [-1.948, 5.873, 7.349], [2.0, 1.999, 7.522], [-9.598, 9.596, 7.523], [1.91, 5.736, 7.469], [-1.982, 9.508, 7.524], [-5.789, 9.464, 7.506], [-2.017, 3.947, 8.584], [-9.462, 11.595, 8.851], [-1.967, 7.581, 8.981], [-5.758, 11.401, 8.801], [-5.846, 7.514, 8.956], [2.089, 3.904, 8.994], [-3.743, 4.437, 10.088], [0.307, 0.64, 10.326], [-7.577, 11.431, 10.265], [-3.907, 7.115, 10.421], [-0.162, 4.483, 9.852], [-3.983, 11.149, 10.313], [-9.585, 9.593, 10.863], [1.062, 2.903, 10.938], [-1.938, 2.239, 10.946], [-2.215, 9.127, 11.504], [-0.794, 6.405, 10.984], [-6.078, 9.168, 11.309], [-8.321, 14.554, 12.075], [-4.244, 7.872, 12.573], [-2.892, 5.557, 12.704], [-8.324, 8.942, 13.227], [-0.371, 4.288, 12.226], [-4.205, 10.619, 12.535], [0.55, 1.578, 13.068], [-7.74, 11.796, 12.99], [1.735, 4.431, 13.102], [-0.327, 6.648, 13.207], [-10.179, 10.358, 13.306], [-1.881, 3.062, 13.372], [-6.077, 7.149, 13.653], [-2.66, 8.53, 14.763], [-5.737, 9.664, 14.732], [-8.288, 14.591, 15.012], [-4.267, 6.469, 14.868], [-9.767, 12.4, 15.17], [-1.6, 6.147, 15.115], [-4.003, 11.507, 15.064], [-8.807, 10.155, 15.545], [-0.04, 4.034, 15.035], [-3.335, 4.108, 15.423], [2.031, 5.592, 15.311], [-6.866, 12.161, 15.376], [-1.512, 3.825, 17.261], [1.724, 3.533, 17.222], [-1.176, 8.568, 17.264], [-7.039, 9.636, 17.322], [-4.149, 9.159, 17.036], [-6.683, 14.521, 17.346], [0.268, 5.88, 17.476], [-0.087, 1.531, 17.076], [-2.961, 6.636, 17.265], [-5.243, 11.541, 17.392], [-6.01, 7.184, 16.933], [-8.372, 12.446, 17.48], [2.059, 5.616, 19.357], [-10.182, 12.769, 19.353], [-1.556, 6.575, 19.433], [-3.883, 11.395, 19.672], [-4.475, 6.812, 19.469], [-6.661, 11.669, 19.524], [0.086, 3.585, 19.352], [-8.243, 14.805, 19.382], [-3.155, 4.419, 19.394], [-5.692, 9.272, 19.545], [-2.639, 8.946, 19.443], [-8.936, 10.012, 19.471], [1.722, 3.501, 21.514], [-6.535, 14.581, 21.704], [-1.594, 3.834, 21.533], [-4.21, 9.157, 21.894], [-1.061, 8.375, 21.52], [-7.205, 9.843, 21.634], [-0.158, 1.525, 21.511], [-8.354, 12.446, 21.251], [0.148, 5.84, 21.246], [-6.144, 7.181, 21.799], [-3.048, 6.566, 21.715], [-5.324, 11.819, 21.98]]}, "structure_relaxed_in_r2scan": {"lattice_angstrom": [[3.846, 3.846, 0.0], [-11.539, 11.539, 0.0], [0.061, 3.01, 38.531]], "species": ["Ni", "Ni", "Sc", "Ni", "Ni", "Sc", "Sc", "Ni", "Sc", "Sc", "Sc", "Ni", "Si", "Si", "Si", "Si", "Si", "Ni", "Ni", "Ni", "Ni", "Ni", "Ni", "Sc", "Sc", "Sc", "Sc", "Si", "Sc", "Sc", "Si", "Si", "Si", "Si", "Si", "Si", "Si", "Si", "Si", "Si", "Si", "Si", "Si", "Si", "Si", "Si", "Si", "Si", "Si", "Si", "Si", "Si", "Si", "Si", "Si", "Si", "Si", "Si", "Si", "Si", "Si", "Si", "Si", "Si", "Si", "Si", "Si", "Si", "Si", "Si", "Si", "Si", "Si", "Si", "Si", "Si", "Si", "Si", "Si", "Si", "Si", "Si", "Si", "Si", "Si", "Si", "Si", "Si", "Si", "Si", "Si", "Si", "Si", "Si", "Si", "Si", "Si", "Si", "Si", "Si", "Si", "Si", "Si", "Si", "Si", "Si", "Si", "Si", "Si", "Si", "Si", "Si", "Si", "Si", "Si", "Si", "Si", "Si", "Si", "Si", "Si", "Si", "Si", "Si", "Si", "Sc", "Ni", "Sc", "Sc", "Ni", "Sc", "Si", "Ni", "Sc", "Si", "Si", "Ni", "Sc", "Sc", "Ni", "Si", "Ni", "Ni", "Si", "Sc", "Sc", "Sc", "Ni", "Ni", "Ni", "Ni", "Sc", "Sc", "Sc", "Ni", "Ni", "Ni", "Ni", "Ni", "Ni", "Ni", "Ni", "Sc", "Sc", "Sc", "Sc", "Sc", "Sc", "Ni", "Ni", "Ni", "Ni", "Ni", "Ni", "Sc", "Sc", "Sc", "Sc", "Sc", "Sc", "Ni", "Ni", "Ni", "Ni", "Ni", "Ni", "Sc", "Sc", "Sc", "Sc", "Sc", "Sc"], "cartesian_positions_angstrom": [[-5.927, 14.035, -15.423], [-7.126, 10.044, -15.067], [0.635, 4.76, -14.969], [1.715, 2.405, -15.357], [-1.287, 2.772, -15.006], [-2.389, 5.69, -14.609], [0.113, 0.543, -14.525], [-1.012, 7.936, -14.567], [-4.762, 11.679, -14.61], [-5.751, 6.384, -14.423], [-8.009, 12.244, -14.409], [-3.631, 8.081, -14.333], [-5.632, 9.175, -13.654], [-3.155, 3.204, -13.465], [-0.455, 3.206, -12.949], [-5.958, 13.903, -13.198], [-9.586, 14.315, -13.187], [-1.796, 1.389, -12.752], [-3.721, 5.354, -12.502], [-7.614, 9.887, -12.573], [-3.821, 9.85, -12.5], [-0.459, 5.389, -12.354], [-7.812, 14.818, -11.917], [-2.019, 7.755, -11.96], [-5.841, 7.65, -11.36], [-5.675, 11.556, -11.438], [-9.271, 11.938, -11.238], [-0.392, 1.512, -10.951], [-2.192, 3.802, -10.892], [1.255, 3.64, -10.662], [-7.464, 13.533, -10.14], [-3.916, 5.89, -10.338], [-3.819, 9.46, -10.33], [-7.603, 9.665, -10.346], [-0.3, 5.888, -10.17], [-9.388, 13.388, -8.783], [-2.009, 1.881, -8.936], [-9.413, 9.654, -8.834], [-5.723, 9.63, -8.905], [-1.955, 9.626, -8.891], [-2.129, 5.824, -8.77], [1.922, 3.818, -7.524], [-9.558, 11.526, -7.421], [-5.723, 11.543, -7.505], [-1.97, 3.818, -7.513], [-5.779, 7.705, -7.509], [-1.966, 7.74, -7.449], [-7.678, 7.692, -6.122], [-7.638, 11.543, -6.106], [-3.87, 3.831, -6.123], [-3.88, 7.709, -6.111], [-11.536, 11.543, -6.138], [-0.015, 3.841, -6.157], [-7.693, 9.616, -4.76], [-7.693, 13.462, -4.76], [-3.846, 5.77, -4.76], [-3.846, 9.616, -4.76], [0.0, 1.923, -4.76], [0.0, 5.77, -4.76], [-5.77, 5.77, -3.4], [-5.77, 9.616, -3.4], [-1.923, 1.923, -3.4], [-1.923, 5.77, -3.4], [-9.616, 9.616, -3.4], [-9.616, 13.462, -3.4], [-5.77, 7.693, -2.04], [-5.77, 11.539, -2.04], [-1.923, 3.846, -2.04], [-1.923, 7.693, -2.04], [-9.616, 11.539, -2.04], [1.923, 3.846, -2.04], [-3.846, 3.846, -0.68], [-3.846, 7.693, -0.68], [-11.539, 11.539, -0.68], [0.0, 3.846, -0.68], [-7.693, 7.693, -0.68], [-7.693, 11.539, -0.68], [-3.846, 5.77, 0.68], [-3.846, 9.616, 0.68], [0.0, 1.923, 0.68], [0.0, 5.77, 0.68], [-7.693, 9.616, 0.68], [-7.693, 13.462, 0.68], [-1.923, 1.923, 2.04], [-1.923, 5.77, 2.04], [-9.616, 9.616, 2.04], [-9.616, 13.462, 2.04], [-5.77, 5.77, 2.04], [-5.77, 9.616, 2.04], [-1.923, 3.846, 3.4], [-1.923, 7.693, 3.4], [-9.616, 11.539, 3.4], [1.923, 3.846, 3.4], [-5.77, 7.693, 3.4], [-5.77, 11.539, 3.4], [-11.539, 11.539, 4.76], [0.0, 3.846, 4.76], [-7.693, 7.693, 4.76], [-7.693, 11.539, 4.76], [-3.846, 3.846, 4.76], [-3.846, 7.693, 4.76], [0.037, 1.94, 6.167], [0.019, 5.779, 6.081], [-7.694, 9.598, 6.144], [-7.655, 13.464, 6.123], [-3.92, 5.781, 6.111], [-3.868, 9.595, 6.121], [-1.94, 5.886, 7.344], [2.013, 2.005, 7.522], [-9.607, 9.582, 7.533], [1.906, 5.722, 7.48], [-1.993, 9.519, 7.526], [-5.774, 9.481, 7.504], [-2.025, 3.954, 8.576], [-9.464, 11.587, 8.836], [-1.966, 7.598, 8.975], [-5.745, 11.387, 8.851], [-5.837, 7.53, 8.947], [2.118, 3.893, 9.012], [-3.748, 4.446, 10.081], [0.342, 0.704, 10.324], [-7.608, 11.373, 10.283], [-3.908, 7.087, 10.398], [-0.164, 4.493, 9.849], [-3.944, 11.19, 10.36], [-9.691, 9.602, 10.876], [1.058, 2.935, 10.946], [-1.954, 2.231, 10.954], [-2.173, 9.104, 11.507], [-0.773, 6.385, 10.991], [-6.019, 9.201, 11.35], [-8.346, 14.66, 12.022], [-4.204, 7.878, 12.538], [-2.9, 5.579, 12.73], [-9.191, 8.387, 13.418], [-0.417, 4.318, 12.235], [-4.103, 10.582, 12.558], [0.449, 1.651, 13.09], [-8.082, 11.954, 12.916], [1.69, 4.454, 13.079], [-0.321, 6.64, 13.221], [-10.223, 10.381, 13.275], [-1.887, 3.067, 13.385], [-5.995, 7.15, 13.658], [-2.567, 8.506, 14.771], [-5.583, 9.652, 14.782], [-8.306, 14.62, 14.991], [-4.227, 6.478, 14.894], [-9.741, 12.397, 15.119], [-1.547, 6.177, 15.169], [-3.856, 11.634, 15.016], [-8.717, 10.18, 15.469], [-0.041, 4.08, 15.034], [-3.29, 4.114, 15.405], [2.045, 5.583, 15.327], [-6.844, 12.22, 15.231], [-1.503, 3.885, 17.273], [1.768, 3.527, 17.241], [-1.186, 8.522, 17.22], [-6.978, 9.578, 17.277], [-4.099, 9.14, 17.078], [-6.659, 14.511, 17.255], [0.309, 5.899, 17.453], [-0.061, 1.551, 17.072], [-2.952, 6.586, 17.28], [-5.245, 11.569, 17.315], [-5.983, 7.169, 17.025], [-8.382, 12.478, 17.454], [2.111, 5.638, 19.337], [-10.171, 12.845, 19.356], [-1.543, 6.418, 19.427], [-3.734, 11.401, 19.5], [-4.515, 6.851, 19.467], [-6.6, 11.705, 19.476], [0.102, 3.644, 19.342], [-8.176, 14.821, 19.374], [-3.225, 4.374, 19.388], [-5.61, 9.358, 19.539], [-2.586, 8.854, 19.472], [-8.848, 10.018, 19.404], [1.768, 3.494, 21.482], [-6.518, 14.644, 21.643], [-1.656, 3.868, 21.473], [-4.159, 9.105, 21.878], [-1.031, 8.268, 21.549], [-7.152, 9.876, 21.604], [-0.193, 1.579, 21.508], [-8.31, 12.452, 21.213], [0.177, 5.813, 21.283], [-6.117, 7.186, 21.752], [-3.04, 6.505, 21.733], [-5.269, 11.859, 21.932]]}}, {"contact_face": "(110)", "contact_strains_percent": [5.9, -0.2], "area_angstrom2": 88.8, "formula": "Ni43Sc41Si104", "electron_barrier_eV": 0.31, "hole_barrier_eV": 0.8, "interface_energy_J_per_m2": -0.65, "rough_electron_barriers_at_the_semiconductors_upper_and_lower_faces_from_the_field_in_its_middle_eV": [0.55, 0.08], "depth_of_the_deepest_atom_whose_bonding_differs_from_the_bulks_angstrom": 3.9, "k_mesh": [4, 2, 1], "largest_force_eV_per_angstrom": 0.064, "relaxation_settled": true, "thickest_mixed_layer_angstrom": 4.3, "contact_atoms": 84, "contact_atoms_over_3.6_angstrom_from_the_semiconductors": 33, "structure_from_the_learned_potential": {"lattice_angstrom": [[7.693, 0.0, 0.0], [0.0, 11.539, 0.0], [2.041, 1.346, 37.355]], "species": ["Ni", "Ni", "Sc", "Sc", "Sc", "Sc", "Sc", "Sc", "Ni", "Ni", "Ni", "Ni", "Si", "Si", "Si", "Si", "Ni", "Ni", "Ni", "Ni", "Si", "Ni", "Sc", "Ni", "Ni", "Sc", "Sc", "Sc", "Sc", "Si", "Si", "Si", "Si", "Si", "Si", "Si", "Si", "Si", "Si", "Si", "Si", "Si", "Si", "Si", "Si", "Si", "Si", "Si", "Si", "Si", "Si", "Si", "Si", "Si", "Si", "Si", "Si", "Si", "Si", "Si", "Si", "Si", "Si", "Si", "Si", "Si", "Si", "Si", "Si", "Si", "Si", "Si", "Si", "Si", "Si", "Si", "Si", "Si", "Si", "Si", "Si", "Si", "Si", "Si", "Si", "Si", "Si", "Si", "Si", "Si", "Si", "Si", "Si", "Si", "Si", "Si", "Si", "Si", "Si", "Si", "Si", "Si", "Si", "Si", "Si", "Si", "Si", "Si", "Si", "Si", "Si", "Si", "Si", "Si", "Si", "Si", "Si", "Si", "Si", "Ni", "Si", "Si", "Ni", "Si", "Si", "Sc", "Sc", "Sc", "Si", "Sc", "Sc", "Sc", "Ni", "Ni", "Si", "Ni", "Ni", "Si", "Si", "Ni", "Si", "Sc", "Ni", "Sc", "Sc", "Ni", "Ni", "Sc", "Sc", "Ni", "Sc", "Ni", "Ni", "Ni", "Ni", "Ni", "Ni", "Ni", "Sc", "Sc", "Sc", "Sc", "Sc", "Sc", "Ni", "Ni", "Ni", "Ni", "Ni", "Ni", "Sc", "Sc", "Sc", "Sc", "Sc", "Sc", "Ni", "Ni", "Ni", "Ni", "Ni", "Ni", "Sc", "Sc", "Sc", "Sc", "Sc", "Sc"], "cartesian_positions_angstrom": [[3.613, 7.593, -14.9], [6.489, 5.606, -14.585], [1.274, 0.912, -14.537], [3.765, 10.5, -14.64], [3.702, 4.749, -14.585], [5.967, 8.145, -14.311], [1.233, 7.008, -14.461], [6.48, 3.04, -14.392], [3.801, 1.867, -14.326], [1.354, 3.559, -14.333], [1.538, 9.446, -13.86], [7.199, 10.728, -13.593], [5.558, 0.672, -13.39], [3.425, 8.494, -12.804], [1.538, 5.173, -12.632], [5.536, 5.001, -12.523], [5.205, 9.89, -12.431], [7.578, 1.516, -12.428], [3.564, 6.238, -12.38], [7.353, 6.458, -12.317], [7.479, 8.859, -12.281], [5.219, 2.652, -12.125], [2.467, 2.739, -12.062], [7.527, 3.915, -11.877], [3.88, 0.444, -11.817], [1.514, 11.055, -11.694], [5.432, 7.549, -10.897], [1.769, 7.526, -10.822], [6.177, 0.111, -10.715], [3.873, 9.934, -10.537], [3.67, 5.206, -10.374], [0.137, 2.307, -10.319], [7.526, 5.456, -10.25], [4.07, 2.01, -10.133], [7.675, 9.527, -9.987], [2.036, 2.016, -8.902], [5.592, 5.627, -8.888], [2.053, 9.654, -8.869], [1.826, 5.652, -8.868], [5.63, 9.619, -8.789], [5.965, 2.002, -8.752], [1.932, 7.659, -7.56], [1.958, 0.063, -7.54], [5.689, 7.62, -7.532], [5.822, 0.022, -7.449], [1.924, 3.829, -7.426], [5.764, 3.862, -7.379], [3.855, 0.016, -6.138], [3.83, 3.845, -6.079], [3.811, 7.677, -6.128], [0.059, -0.006, -6.124], [0.014, 3.852, -6.084], [-0.018, 7.695, -6.189], [3.846, 1.923, -4.76], [3.846, 5.77, -4.76], [3.846, 9.616, -4.76], [0.0, 1.923, -4.76], [0.0, 5.77, -4.76], [0.0, 9.616, -4.76], [5.77, 9.616, -3.4], [5.77, 1.923, -3.4], [5.77, 5.77, -3.4], [1.923, 9.616, -3.4], [1.923, 1.923, -3.4], [1.923, 5.77, -3.4], [5.77, 11.539, -2.04], [5.77, 3.846, -2.04], [5.77, 7.693, -2.04], [1.923, 11.539, -2.04], [1.923, 3.846, -2.04], [1.923, 7.693, -2.04], [0.0, 7.693, -0.68], [0.0, 0.0, -0.68], [0.0, 3.846, -0.68], [3.846, 7.693, -0.68], [3.846, 0.0, -0.68], [3.846, 3.846, -0.68], [0.0, 9.616, 0.68], [0.0, 1.923, 0.68], [0.0, 5.77, 0.68], [3.846, 9.616, 0.68], [3.846, 1.923, 0.68], [3.846, 5.77, 0.68], [1.923, 5.77, 2.04], [1.923, 9.616, 2.04], [1.923, 1.923, 2.04], [5.77, 5.77, 2.04], [5.77, 9.616, 2.04], [5.77, 1.923, 2.04], [1.923, 7.693, 3.4], [1.923, 11.539, 3.4], [1.923, 3.846, 3.4], [5.77, 7.693, 3.4], [5.77, 11.539, 3.4], [5.77, 3.846, 3.4], [3.846, 3.846, 4.76], [3.846, 7.693, 4.76], [3.846, 0.0, 4.76], [0.0, 3.846, 4.76], [0.0, 7.693, 4.76], [0.0, 0.0, 4.76], [3.83, 5.759, 6.133], [3.877, 9.608, 6.102], [3.834, 1.944, 6.112], [7.633, 5.784, 6.138], [7.733, 9.609, 6.102], [7.677, 1.914, 6.148], [1.964, 9.582, 7.458], [5.812, 9.659, 7.419], [5.732, 1.907, 7.494], [1.888, 5.774, 7.455], [1.929, 1.913, 7.501], [5.71, 5.736, 7.589], [2.129, 11.488, 8.794], [5.803, 7.797, 8.847], [5.574, 11.522, 8.838], [2.133, 7.672, 8.872], [1.915, 3.879, 8.822], [5.881, 3.777, 8.919], [4.068, 6.613, 9.695], [7.644, 0.334, 9.93], [0.101, 7.848, 10.097], [3.863, 11.014, 10.224], [3.852, 4.301, 10.137], [3.935, 8.664, 10.447], [2.182, 1.766, 10.845], [6.289, 5.699, 10.892], [1.521, 9.955, 11.043], [0.752, 4.048, 10.893], [6.162, 10.042, 11.32], [6.029, 2.346, 11.448], [2.274, 6.474, 11.731], [2.808, 3.904, 12.102], [7.743, 0.42, 12.174], [4.212, 0.33, 12.28], [3.584, 9.628, 12.453], [4.97, 7.579, 12.317], [7.39, 7.792, 12.451], [4.835, 4.43, 12.904], [2.121, 0.149, 13.108], [5.587, 9.206, 13.986], [0.736, 4.208, 13.785], [3.202, 5.451, 14.116], [0.681, 9.81, 14.118], [3.452, 2.271, 14.095], [0.692, 1.698, 14.139], [0.915, 6.851, 14.142], [6.124, 0.418, 14.302], [3.226, 8.02, 14.548], [6.113, 3.166, 14.328], [5.996, 6.324, 14.376], [3.807, 10.825, 14.495], [4.606, 6.824, 16.498], [4.672, 1.227, 16.378], [1.996, 9.333, 16.418], [7.187, 5.033, 16.353], [2.022, 3.235, 16.16], [7.299, 10.824, 16.497], [1.977, 5.87, 16.364], [2.04, 0.386, 16.184], [7.338, 8.012, 16.494], [4.636, 4.108, 16.304], [7.284, 2.283, 16.46], [4.735, 9.971, 16.626], [3.343, 5.078, 18.531], [3.224, 11.18, 18.552], [0.782, 6.798, 18.55], [5.913, 3.153, 18.582], [0.851, 1.208, 18.757], [5.948, 8.808, 18.567], [0.773, 4.118, 18.615], [0.828, 10.009, 18.621], [5.873, 5.989, 18.539], [3.267, 2.246, 18.495], [5.998, 0.438, 18.646], [3.218, 7.933, 18.418], [2.124, 3.338, 20.696], [1.962, 8.858, 20.733], [7.294, 5.046, 20.76], [4.58, 1.391, 20.617], [7.144, 10.624, 20.734], [4.6, 7.293, 20.623], [7.326, 2.271, 20.901], [7.226, 7.832, 20.598], [4.696, 4.093, 20.71], [2.003, 0.094, 21.053], [4.532, 9.961, 20.456], [2.247, 6.078, 20.743]]}, "structure_relaxed_in_r2scan": {"lattice_angstrom": [[7.693, 0.0, 0.0], [0.0, 11.539, 0.0], [2.01, 1.36, 37.392]], "species": ["Ni", "Ni", "Sc", "Sc", "Sc", "Sc", "Sc", "Sc", "Ni", "Ni", "Ni", "Ni", "Si", "Si", "Si", "Si", "Ni", "Ni", "Ni", "Ni", "Si", "Ni", "Sc", "Ni", "Ni", "Sc", "Sc", "Sc", "Sc", "Si", "Si", "Si", "Si", "Si", "Si", "Si", "Si", "Si", "Si", "Si", "Si", "Si", "Si", "Si", "Si", "Si", "Si", "Si", "Si", "Si", "Si", "Si", "Si", "Si", "Si", "Si", "Si", "Si", "Si", "Si", "Si", "Si", "Si", "Si", "Si", "Si", "Si", "Si", "Si", "Si", "Si", "Si", "Si", "Si", "Si", "Si", "Si", "Si", "Si", "Si", "Si", "Si", "Si", "Si", "Si", "Si", "Si", "Si", "Si", "Si", "Si", "Si", "Si", "Si", "Si", "Si", "Si", "Si", "Si", "Si", "Si", "Si", "Si", "Si", "Si", "Si", "Si", "Si", "Si", "Si", "Si", "Si", "Si", "Si", "Si", "Si", "Si", "Si", "Si", "Ni", "Si", "Si", "Ni", "Si", "Si", "Sc", "Sc", "Sc", "Si", "Sc", "Sc", "Sc", "Ni", "Ni", "Si", "Ni", "Ni", "Si", "Si", "Ni", "Si", "Sc", "Ni", "Sc", "Sc", "Ni", "Ni", "Sc", "Sc", "Ni", "Sc", "Ni", "Ni", "Ni", "Ni", "Ni", "Ni", "Ni", "Sc", "Sc", "Sc", "Sc", "Sc", "Sc", "Ni", "Ni", "Ni", "Ni", "Ni", "Ni", "Sc", "Sc", "Sc", "Sc", "Sc", "Sc", "Ni", "Ni", "Ni", "Ni", "Ni", "Ni", "Sc", "Sc", "Sc", "Sc", "Sc", "Sc"], "cartesian_positions_angstrom": [[3.61, 7.581, -14.896], [6.549, 5.606, -14.645], [1.29, 0.919, -14.572], [3.755, 10.481, -14.638], [3.722, 4.767, -14.607], [5.939, 8.089, -14.283], [1.221, 7.041, -14.491], [6.483, 3.032, -14.417], [3.809, 1.827, -14.321], [1.351, 3.555, -14.403], [1.55, 9.42, -13.778], [7.227, 10.738, -13.619], [5.562, 0.641, -13.394], [3.453, 8.479, -12.774], [1.538, 5.154, -12.701], [5.565, 5.013, -12.603], [5.256, 9.878, -12.445], [7.566, 1.524, -12.458], [3.572, 6.219, -12.376], [7.384, 6.461, -12.311], [7.466, 8.879, -12.268], [5.226, 2.625, -12.14], [2.462, 2.759, -12.122], [7.524, 3.919, -11.878], [3.859, 0.437, -11.832], [1.452, 11.099, -11.692], [5.426, 7.553, -10.898], [1.734, 7.54, -10.847], [6.158, 0.108, -10.72], [3.866, 9.963, -10.586], [3.635, 5.197, -10.371], [0.129, 2.303, -10.347], [7.526, 5.447, -10.252], [4.096, 2.078, -10.182], [7.673, 9.544, -9.98], [2.052, 2.027, -8.937], [5.582, 5.612, -8.891], [2.072, 9.661, -8.872], [1.815, 5.654, -8.858], [5.601, 9.609, -8.789], [5.974, 2.006, -8.757], [1.928, 7.665, -7.558], [1.964, 0.069, -7.556], [5.682, 7.608, -7.529], [5.818, 0.015, -7.446], [1.923, 3.819, -7.434], [5.761, 3.861, -7.374], [3.852, 0.016, -6.136], [3.825, 3.845, -6.075], [3.806, 7.676, -6.127], [0.063, -0.003, -6.129], [0.014, 3.851, -6.082], [-0.022, 7.697, -6.19], [3.846, 1.923, -4.76], [3.846, 5.77, -4.76], [3.846, 9.616, -4.76], [0.0, 1.923, -4.76], [0.0, 5.77, -4.76], [0.0, 9.616, -4.76], [5.77, 9.616, -3.4], [5.77, 1.923, -3.4], [5.77, 5.77, -3.4], [1.923, 9.616, -3.4], [1.923, 1.923, -3.4], [1.923, 5.77, -3.4], [5.77, 11.539, -2.04], [5.77, 3.846, -2.04], [5.77, 7.693, -2.04], [1.923, 11.539, -2.04], [1.923, 3.846, -2.04], [1.923, 7.693, -2.04], [0.0, 7.693, -0.68], [0.0, 0.0, -0.68], [0.0, 3.846, -0.68], [3.846, 7.693, -0.68], [3.846, 0.0, -0.68], [3.846, 3.846, -0.68], [0.0, 9.616, 0.68], [0.0, 1.923, 0.68], [0.0, 5.77, 0.68], [3.846, 9.616, 0.68], [3.846, 1.923, 0.68], [3.846, 5.77, 0.68], [1.923, 5.77, 2.04], [1.923, 9.616, 2.04], [1.923, 1.923, 2.04], [5.77, 5.77, 2.04], [5.77, 9.616, 2.04], [5.77, 1.923, 2.04], [1.923, 7.693, 3.4], [1.923, 11.539, 3.4], [1.923, 3.846, 3.4], [5.77, 7.693, 3.4], [5.77, 11.539, 3.4], [5.77, 3.846, 3.4], [3.846, 3.846, 4.76], [3.846, 7.693, 4.76], [3.846, 0.0, 4.76], [0.0, 3.846, 4.76], [0.0, 7.693, 4.76], [0.0, 0.0, 4.76], [3.826, 5.758, 6.142], [3.874, 9.608, 6.096], [3.83, 1.94, 6.112], [7.623, 5.788, 6.149], [7.736, 9.605, 6.092], [7.664, 1.912, 6.143], [1.959, 9.567, 7.457], [5.815, 9.659, 7.408], [5.727, 1.891, 7.499], [1.879, 5.765, 7.477], [1.91, 1.907, 7.491], [5.698, 5.73, 7.61], [2.14, 11.481, 8.786], [5.784, 7.824, 8.869], [5.576, 11.506, 8.837], [2.122, 7.674, 8.892], [1.902, 3.859, 8.844], [5.859, 3.758, 8.928], [4.077, 6.578, 9.673], [7.639, 0.371, 9.928], [0.083, 7.882, 10.108], [3.871, 10.994, 10.206], [3.838, 4.29, 10.163], [3.937, 8.636, 10.448], [2.183, 1.764, 10.829], [6.349, 5.676, 10.868], [1.537, 9.975, 11.052], [0.809, 4.079, 10.943], [6.167, 10.035, 11.33], [6.09, 2.371, 11.476], [2.257, 6.479, 11.783], [2.842, 3.928, 12.158], [7.731, 0.404, 12.176], [4.227, 0.321, 12.258], [3.626, 9.612, 12.446], [4.976, 7.536, 12.326], [7.391, 7.784, 12.476], [4.854, 4.459, 12.934], [2.142, 0.165, 13.081], [5.631, 9.229, 13.978], [0.784, 4.24, 13.8], [3.248, 5.502, 14.142], [0.688, 9.848, 14.1], [3.46, 2.264, 14.09], [0.706, 1.713, 14.114], [0.925, 6.861, 14.148], [6.116, 0.428, 14.291], [3.237, 8.072, 14.543], [6.168, 3.21, 14.302], [5.998, 6.346, 14.384], [3.802, 10.828, 14.488], [4.603, 6.821, 16.49], [4.657, 1.219, 16.383], [2.002, 9.365, 16.44], [7.218, 5.017, 16.343], [2.044, 3.222, 16.179], [7.29, 10.885, 16.513], [1.991, 5.895, 16.369], [2.064, 0.384, 16.188], [7.327, 8.048, 16.456], [4.659, 4.104, 16.301], [7.289, 2.276, 16.451], [4.742, 9.987, 16.619], [3.365, 5.046, 18.522], [3.2, 11.144, 18.56], [0.77, 6.856, 18.556], [5.914, 3.156, 18.575], [0.832, 1.218, 18.756], [5.93, 8.731, 18.537], [0.782, 4.118, 18.619], [0.788, 10.005, 18.627], [5.9, 5.987, 18.54], [3.282, 2.237, 18.516], [5.98, 0.459, 18.642], [3.244, 7.934, 18.432], [2.13, 3.332, 20.701], [1.958, 8.834, 20.709], [7.317, 5.101, 20.758], [4.585, 1.409, 20.626], [7.142, 10.648, 20.769], [4.575, 7.303, 20.639], [7.295, 2.279, 20.902], [7.197, 7.866, 20.628], [4.709, 4.108, 20.725], [2.013, 0.08, 21.075], [4.57, 9.957, 20.446], [2.23, 6.078, 20.732]]}}], "notes_on_the_results": {"notes": ["at electron barriers under 0.11 eV the Fermi level is inside r²SCAN's own conduction band, whose electrons may hold the barrier up", "in all of its cells the two crystals have mixed, so the interface isn't abrupt: the barrier there is that of the mixed layer found, and not of the contact's own crystal and face, and the interface energy includes the heat of that reaction, as far as this thin cell and short search let it go"]}, "run_times": ["structure search with the learned potential PET-MAD, 4 runs (153 to 192 atoms): 768 to 1,019 s each on 16 vCPUs (AMD EPYC).", "r²SCAN relaxation in our DFT code, 2 runs (188 to 192 atoms): 183 to 721 s each on 16 vCPUs (AMD EPYC).", "r²SCAN single point in our DFT code (192 atoms): 1,843 s on 16 vCPUs (AMD EPYC).", "r²SCAN single point in our DFT code (188 atoms): 165 s on 16 vCPUs (AMD EPYC)."]}